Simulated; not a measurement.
{"material": "Pnnm Ti₂Se(010) on Im-3m Mo(110)", "family": "joints between two conductors", "design": {"substrate": "Mo", "film": "Ti2Se", "fit": 1}, "method": "One abrupt interface between two stoichiometric slabs in vacuum, at 0 K, with the film strained to the substrate. Indices are on the axes of each space group's standard setting. Each crystal was relaxed beforehand in r²SCAN+rVV10 in VASP. The learned potential PET-MAD ranked its faces and endings, and with D3 chose the arrangement, and but for magnetic metals and some other magnets set the film's thinning and inner displacements and each slab's far face, which DFT holds as they are. r²SCAN+rVV10 in our DFT code (PAW, 480 eV, dipole correction) relaxed up to 6 Å on each side of the interface, and the same atoms of each slab alone, for up to three pairs of endings. The values are those of the pair with the highest work of separation less the cost of its two cuts, which is the potential's less what the bare slabs gain in DFT.", "check_against_measurements": {"summary": "The works were compared with published values for 30 pairs. The 6 pairs of solid elements, whose values rest on estimated surface energies, were 0.27 J/m² off (root mean square), but the 24 of a metal on a carbide, nitride or boride, mostly measured as liquid drops and then raised by 28% (the median by which the solid metals' calculated surface energies exceed their liquids' measured surface tensions), were 1.3 J/m² too high on average, and their differences hardly beat predicting none (1.15 against 1.26 J/m²). The work functions of 41 faces, nearly all of elements, were 0.31 eV off, and 0.11 eV too low on average. Works between other compounds, and the distance, are unchecked. About a fifth of the library was added after this comparison: most of its magnets, ordered alloys and semimetals, every crystal of over 24 atoms, and those with Pr, Nd or a noble gas.", "properties": {"work of separation": {"bar": "missed, with an error in a change of 1.18 J/m², against a bar of 0.45 and 1.44 for predicting no change", "least_change_taken_as_resolved": "1.45 J/m²"}, "contact potential": {"bar": "missed, with an error in a change of 0.41 eV, against a bar of 0.30 and 0.82 for predicting no change", "least_change_taken_as_resolved": "0.45 eV"}}}, "warnings": ["Only those faces of Ti₂Se that have small cells were tried, so it may have one of lower energy.", "Nothing tests how far the two crystals would react in time, or whether this interface could be grown. Other faces, endings or oxygen contents can give very different values."], "substrate": {"formula": "Mo", "space_group": "Im-3m", "lattice_lengths_A": [3.149, 3.149, 3.149], "face": "(110)", "cells_in_the_ending": 1, "outer_planes_before_relaxing": "Mo, Mo at 2.2 Å", "bare_work_function_eV": 4.68}, "film": {"formula": "Ti2Se", "space_group": "Pnnm", "lattice_lengths_A": [11.706, 14.487, 3.431], "face": "(010)", "cells_in_the_ending": 1, "outer_planes_before_relaxing": "TiSe, Ti at 0.5 Å, Ti at 0.8 Å, TiSe at 1.3 Å", "on_the_relaxed_bare_face": "each element's outermost atom lies at a depth of 0.0 Å for Se and 0.1 Å for Ti", "note": "The lattice lengths are the unstrained crystal's, and the bare levels the strained film's.", "bare_work_function_eV": 3.72}, "fit": "2 cells of Ti₂Se(010) on 11 of Mo(110), with [001] along [3-3-1], in 77.1 Å² and 138 atoms; the film is strained by +0.5% and −4.5% in the plane and +1.6% along its normal", "values": {"work_of_separation_J_per_m2": 3.8, "shortest_distance_across_A": 2.45, "contact_potential_eV": -0.97}, "standard_errors": {}, "definitions": {"work_of_separation_J_per_m2": "The energy to part the interface into two relaxed slabs, with the film still strained.", "shortest_distance_across_A": "The shortest distance between an atom of the substrate and one of the film.", "contact_potential_eV": "The film's work function less the substrate's, on the bare faces that join."}, "search": ["the learned potential PET-MAD, with D3's dispersion, relaxed 30 placings of 3 pairs of endings, and has a work of separation of 4.16 J/m² for this one", "Ti₂Se ends, before relaxing and in one cell of its face, in TiSe, Ti at 0.5 Å, Ti at 0.8 Å, TiSe at 1.3 Å"], "other_endings": ["in the same DFT with Ti₂Se ending in Se, Ti at 0.6 Å, Ti₂Se at 1.0 Å, Ti at 1.9 Å, which ranks 0.94 J/m² behind: contact potential −0.62 eV and work of separation 2.87 J/m², with a bare work function of 4.06 eV for Ti₂Se and Se–Mo nearest across (its joined cell's furthest atom, of Se, moved 0.41 Å)"], "bonding": "shortest distance across 2.45 Å (Ti–Mo, the film's atom first); contacts within 1.17 times their covalent radii and 0.7 Å of both atoms' shortest: Ti–Mo 27.2 per nm² at 2.45–3.51 Å, Se–Mo 9.1 per nm² at 2.51–3.12 Å", "structure": {"cell_A": [[-6.363, 2.571, 0.0], [-4.545, -10.284, 0.0], [0.0, 0.0, 40.32]], "symbols": "Mo Mo Mo Mo Mo Mo Mo Mo Mo Mo Mo Mo Mo Mo Mo Mo Mo Mo Mo Mo Mo Mo Mo Mo Mo Mo Mo Mo Mo Mo Mo Mo Mo Mo Mo Mo Mo Mo Mo Mo Mo Mo Mo Mo Mo Mo Mo Mo Mo Mo Mo Mo Mo Mo Mo Mo Mo Mo Mo Mo Mo Mo Mo Mo Mo Mo Se Ti Se Ti Ti Ti Ti Ti Ti Se Ti Se Ti Se Ti Ti Se Ti Se Ti Se Ti Ti Ti Ti Ti Ti Se Ti Se Ti Se Ti Ti Se Ti Se Ti Se Ti Ti Ti Ti Ti Ti Se Ti Se Ti Se Ti Ti Se Ti Se Ti Se Ti Ti Ti Ti Ti Ti Se Ti Se Ti Se Ti Ti Se Ti", "substrate_atoms": 66, "positions_from_the_learned_potential_A": [[-7.27, -6.42, 6.84], [-8.18, -7.71, 8.96], [-7.27, -6.43, 11.18], [-8.18, -7.7, 13.39], [-7.26, -6.4, 15.62], [-8.21, -7.81, 17.8], [-8.18, -3.85, 6.84], [-9.09, -5.14, 8.96], [-8.18, -3.86, 11.18], [-9.09, -5.14, 13.42], [-8.19, -3.85, 15.7], [-9.05, -5.22, 17.83], [-4.55, -6.42, 6.84], [-5.45, -7.71, 8.96], [-4.54, -6.43, 11.18], [-5.44, -7.7, 13.41], [-4.54, -6.39, 15.69], [-5.49, -7.69, 17.71], [-5.45, -3.85, 6.84], [-6.36, -5.14, 8.96], [-5.45, -3.86, 11.18], [-6.36, -5.14, 13.43], [-5.44, -3.84, 15.7], [-6.32, -4.98, 17.95], [-6.36, -1.28, 6.84], [-7.27, -2.57, 8.96], [-6.36, -1.29, 11.18], [-7.28, -2.59, 13.41], [-6.37, -1.32, 15.59], [-7.32, -2.61, 17.94], [-2.73, -3.85, 6.84], [-3.64, -5.14, 8.96], [-2.73, -3.86, 11.18], [-3.64, -5.15, 13.42], [-2.73, -3.88, 15.67], [-3.66, -5.13, 18.06], [-3.64, -1.28, 6.84], [-4.54, -2.57, 8.96], [-3.64, -1.29, 11.18], [-4.55, -2.59, 13.4], [-3.65, -1.3, 15.57], [-4.51, -2.48, 17.89], [-4.55, 1.29, 6.84], [-5.45, -0.0, 8.96], [-4.54, 1.29, 11.18], [-5.46, -0.01, 13.38], [-4.54, 1.29, 15.56], [-5.57, -0.09, 17.64], [-0.91, -1.28, 6.84], [-1.82, -2.57, 8.96], [-0.91, -1.29, 11.18], [-1.82, -2.59, 13.39], [-0.93, -1.26, 15.56], [-1.87, -2.62, 17.73], [-6.36, -9.0, 6.84], [-2.73, -0.0, 8.96], [-6.36, -9.0, 11.18], [-2.73, -0.0, 13.37], [-6.34, -8.98, 15.58], [-2.71, 0.05, 17.71], [-10.0, -6.42, 6.84], [-0.0, -0.0, 8.96], [-10.0, -6.43, 11.18], [-4.54, -10.28, 13.38], [-9.98, -6.43, 15.64], [-6.35, 2.51, 17.81], [-4.56, -4.31, 33.48], [-3.64, -2.21, 32.51], [-2.6, 0.12, 32.58], [-7.99, -7.76, 32.38], [-5.49, -6.35, 32.31], [-6.01, -3.33, 31.54], [-4.65, -0.27, 30.92], [-6.53, -8.78, 30.22], [-7.21, -6.11, 30.21], [-4.91, -5.1, 30.0], [-3.88, -2.75, 29.67], [-2.91, -0.51, 29.04], [-6.2, -3.77, 28.29], [-7.92, -7.65, 28.27], [-5.61, -6.62, 27.8], [-4.93, -0.83, 27.44], [-4.06, -3.16, 26.97], [-2.33, 0.74, 26.93], [-6.78, -5.02, 26.16], [-7.75, -7.25, 25.55], [-4.22, 0.71, 25.18], [-3.34, -1.6, 25.05], [-5.85, -2.99, 25.04], [-5.34, -6.06, 24.21], [-6.66, -9.04, 23.69], [-4.8, -0.61, 22.92], [-4.16, -3.3, 22.85], [-6.46, -4.27, 22.64], [-7.45, -6.59, 22.38], [-3.86, 1.45, 21.83], [-5.12, -5.45, 20.84], [-3.47, -1.75, 21.0], [-5.76, -2.75, 20.33], [-6.41, -8.68, 20.09], [-7.3, -6.34, 19.8], [-4.46, 0.24, 19.77], [-7.74, -3.02, 33.48], [-6.82, -0.93, 32.51], [-5.78, 1.41, 32.58], [-4.81, -9.04, 32.38], [-8.67, -5.06, 32.31], [-2.83, -4.61, 31.54], [-1.47, -1.55, 30.92], [-9.71, -7.5, 30.22], [-4.03, -7.39, 30.21], [-8.09, -3.81, 30.0], [-7.07, -1.47, 29.67], [-6.1, 0.77, 29.04], [-3.02, -5.06, 28.29], [-4.74, -8.94, 28.27], [-8.79, -5.34, 27.8], [-1.75, -2.12, 27.44], [-7.24, -1.87, 26.97], [-5.51, 2.02, 26.93], [-3.6, -6.3, 26.16], [-4.57, -8.54, 25.55], [-1.04, -0.58, 25.18], [-6.52, -0.31, 25.05], [-2.66, -4.27, 25.04], [-8.53, -4.77, 24.23], [-9.83, -7.74, 23.68], [-1.65, -1.92, 22.91], [-7.32, -2.0, 22.87], [-3.23, -5.57, 22.6], [-4.29, -7.89, 22.42], [-0.7, 0.12, 21.83], [-8.22, -4.1, 20.52], [-6.57, -0.48, 21.04], [-2.52, -3.97, 20.29], [-9.62, -7.19, 20.26], [-4.16, -7.48, 19.86], [-1.29, -1.22, 19.77]], "relaxed_positions_A": [[-7.27, -6.42, 6.84], [-8.18, -7.71, 8.96], [-7.27, -6.43, 11.18], [-8.17, -7.71, 13.42], [-7.27, -6.42, 15.63], [-8.22, -7.81, 17.85], [-8.18, -3.85, 6.84], [-9.09, -5.14, 8.96], [-8.18, -3.86, 11.18], [-9.1, -5.13, 13.43], [-8.18, -3.86, 15.7], [-9.05, -5.2, 17.85], [-4.55, -6.42, 6.84], [-5.45, -7.71, 8.96], [-4.54, -6.43, 11.18], [-5.45, -7.72, 13.41], [-4.54, -6.41, 15.68], [-5.47, -7.71, 17.76], [-5.45, -3.85, 6.84], [-6.36, -5.14, 8.96], [-5.45, -3.86, 11.18], [-6.37, -5.14, 13.44], [-5.44, -3.85, 15.69], [-6.33, -5.03, 17.95], [-6.36, -1.28, 6.84], [-7.27, -2.57, 8.96], [-6.36, -1.29, 11.18], [-7.27, -2.58, 13.43], [-6.38, -1.31, 15.61], [-7.33, -2.61, 17.98], [-2.73, -3.85, 6.84], [-3.64, -5.14, 8.96], [-2.73, -3.86, 11.18], [-3.64, -5.15, 13.45], [-2.73, -3.88, 15.68], [-3.65, -5.13, 18.07], [-3.64, -1.28, 6.84], [-4.54, -2.57, 8.96], [-3.64, -1.29, 11.18], [-4.54, -2.59, 13.42], [-3.64, -1.31, 15.61], [-4.54, -2.53, 17.9], [-4.55, 1.29, 6.84], [-5.45, -0.0, 8.96], [-4.54, 1.29, 11.18], [-5.46, -0.01, 13.4], [-4.55, 1.27, 15.6], [-5.58, -0.1, 17.7], [-0.91, -1.28, 6.84], [-1.82, -2.57, 8.96], [-0.91, -1.29, 11.18], [-1.82, -2.58, 13.41], [-0.92, -1.28, 15.58], [-1.88, -2.63, 17.78], [-6.36, -9.0, 6.84], [-2.73, -0.0, 8.96], [-6.36, -9.0, 11.18], [-2.73, -0.0, 13.4], [-6.36, -9.0, 15.61], [-2.69, 0.03, 17.77], [-10.0, -6.42, 6.84], [0.0, -0.0, 8.96], [-10.0, -6.43, 11.18], [-4.54, -10.28, 13.42], [-10.0, -6.43, 15.64], [-6.36, 2.51, 17.84], [-4.56, -4.24, 33.61], [-3.64, -2.15, 32.64], [-2.6, 0.19, 32.71], [-7.99, -7.69, 32.5], [-5.49, -6.28, 32.43], [-6.01, -3.26, 31.66], [-4.65, -0.2, 31.05], [-6.53, -8.71, 30.34], [-7.21, -6.04, 30.33], [-4.91, -5.03, 30.12], [-3.88, -2.68, 29.8], [-2.91, -0.45, 29.16], [-6.2, -3.7, 28.41], [-7.92, -7.58, 28.39], [-5.61, -6.55, 27.93], [-4.93, -0.77, 27.57], [-4.06, -3.09, 27.1], [-2.33, 0.81, 27.06], [-6.78, -4.95, 26.29], [-7.75, -7.19, 25.67], [-4.22, 0.78, 25.3], [-3.34, -1.53, 25.18], [-5.85, -2.92, 25.16], [-5.35, -6.0, 24.35], [-6.67, -9.0, 23.78], [-4.82, -0.58, 23.05], [-4.16, -3.26, 22.97], [-6.46, -4.24, 22.72], [-7.47, -6.56, 22.46], [-3.89, 1.48, 21.92], [-5.13, -5.42, 20.92], [-3.46, -1.74, 21.11], [-5.76, -2.72, 20.36], [-6.4, -8.66, 20.16], [-7.31, -6.33, 19.86], [-4.42, 0.23, 19.84], [-7.74, -2.96, 33.61], [-6.82, -0.86, 32.64], [-5.78, 1.47, 32.71], [-4.81, -8.97, 32.5], [-8.67, -4.99, 32.43], [-2.83, -4.55, 31.66], [-1.47, -1.48, 31.05], [-9.71, -7.43, 30.34], [-4.03, -7.32, 30.33], [-8.09, -3.74, 30.12], [-7.07, -1.4, 29.8], [-6.1, 0.84, 29.16], [-3.02, -4.99, 28.41], [-4.74, -8.87, 28.39], [-8.79, -5.27, 27.93], [-1.75, -2.05, 27.57], [-7.24, -1.8, 27.1], [-5.51, 2.09, 27.06], [-3.6, -6.24, 26.29], [-4.56, -8.47, 25.67], [-1.04, -0.51, 25.3], [-6.52, -0.24, 25.18], [-2.66, -4.2, 25.16], [-8.52, -4.71, 24.35], [-9.84, -7.7, 23.78], [-1.66, -1.9, 23.04], [-7.32, -1.95, 22.97], [-3.24, -5.54, 22.69], [-4.29, -7.86, 22.49], [-0.72, 0.15, 21.93], [-8.22, -4.09, 20.67], [-6.58, -0.44, 21.11], [-2.54, -3.96, 20.37], [-9.64, -7.14, 20.34], [-4.15, -7.42, 19.92], [-1.3, -1.19, 19.85]], "largest_force_eV_per_A": 0.049}, "run_times": ["structure search with the learned potential PET-MAD and D3 (138 atoms): 230 s on 16 vCPUs (AMD EPYC).", "r²SCAN+rVV10 relaxation of a slab in our DFT code, 5 runs (66 to 138 atoms): 57 to 866 s each on 16 vCPUs (Intel Xeon).", "r²SCAN+rVV10 single point of a slab in our DFT code, 2 runs (138 atoms): 267 to 355 s each on 60 vCPUs (AMD EPYC, Intel Xeon).", "r²SCAN+rVV10 single point of a slab in our DFT code, 3 runs (66 to 72 atoms): 32 to 322 s each on 16 vCPUs (AMD EPYC, Intel Xeon)."]}